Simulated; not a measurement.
{"formula": "Ca3HfPt4", "space_group": "P4/mmm", "property": "optical response and colour of a metal", "method": {"name": "r²SCAN", "program": "dft", "known_error": "In our tests on 21 metals, its reflectance near 633 nm missed the measured one by 4 percentage points in the median, but by 19 to 28 in copper, TiN and AuAl₂, and in an earlier test by 38 in VN."}, "notes": ["The spectrum is that of independent particles, without local fields or spin–orbit coupling. The free electrons' damping isn't calculated, but taken as 0.1 eV. The transitions between bands are smeared by 0.1 eV, and their lifetimes, which would smooth peaks and dips, are left out.", "A reflectance is a flat surface's at normal incidence, and the colour is that of its mirror reflection in daylight. They and ε are means over polarisations. The film is free-standing and has that mean ε, and the sunlight is AM1.5G. The sphere is far smaller than the wavelength, and a value for a range is a mean over photon energy.", "The lowest plasmon is taken as the first energy at which ε₁ rises through zero with an ε₂ under 2, or under 5 if that zero is sharp. The strongest peak of energy loss can lie far higher. Over 8 eV ε₁ often grazes zero, so the plasmon can be many eV wide, and another zero could have counted. Its energy hasn't been tested against measurement."], "structure": {"cell": {"a": 3.374, "c": 14.306}, "sites": [["Ca", "1a", 0, 0, 0], ["Ca", "2g", 0, 0, 0.2495], ["Hf", "1b", 0, 0, 0.5], ["Pt", "2h", 0.5, 0.5, 0.1261], ["Pt", "2h", 0.5, 0.5, 0.3982]], "relaxed_in": "r²SCAN", "starting_structure": "a calculated one from the Alexandria database"}, "values": {"unscreened_plasma_energy_of_free_electrons_eV": 4.4, "least_unscreened_plasma_energy_over_polarisations_eV": 3.31, "polarisation_of_plasmon_and_onset": "across c", "lowest_plasmon_eV": 11.03, "interband_onset_eV": null, "reflectance_percent": {"450 nm": 49, "550 nm": 66, "633 nm": 71, "650 nm": 71}, "permittivity_at_633_nm": {"ε1": -12, "ε2": 13}, "interband_ε2": {"0.5 eV": 34, "0.75 eV": 44, "1 eV": 76, "1.25 eV": 38, "1.5 eV": 21, "2 eV": 12, "3 eV": 5.3, "5 eV": 7.1}, "plasmonic_quality_−ε1/ε2_at_633_nm": 0.92, "colour_CIELAB": {"L*": 85, "a*": 0, "b*": 15, "C*": 15}, "sunlight_absorbed_by_an_opaque_piece_percent": 33, "daylight_through_a_10_nm_film_percent": 38, "width_of_hyperbolic_range_eV": 0.0, "absorption_of_a_small_sphere_in_water_um2_per_um3": {"400 to 700 nm": 32, "700 to 1350 nm": 3.4}, "mean_interband_ε2_from_800_to_2500_nm": 46}, "ground_state": {"method": "r²SCAN", "program": "dft", "energy_above_hull_meV_per_atom": 30, "magnetic_order": "none"}, "notes_on_the_results": {"notes": ["The free electrons' plasma energy is 4.40 eV (4.9 across c and 3.3 along c). The plasmon is given for light polarised across c, where the crystal conducts best. That polarisation's ε₁ first rises through zero at 0.67 eV, but with an ε₂ of 47 that is too damped to count as a plasmon. The lowest zero that is sharp, or has little loss, is the plasmon at 11.03 eV.", "Up to 8 eV, the mean ε₂ of the transitions between bands has local peaks of 89 at 0.9 eV and 9.1 at 5.5 eV. For light polarised across c, the ε₂ of the transitions between bands is already over 1 at 0.3 eV, the lowest energy that is looked at, so no onset is given. A clear window, in which it stays under 1 just above the plasmon, is looked for only where the plasmon lies under 5 eV.", "At 633 nm, by axis, ε is −14 + 10i across c and −7.8 + 19i along c. Depending on the polarisation, it reflects 75% across c and 62% along c, a contrast of 13 points.", "Between 0.5 and 5 eV, a small sphere of it in water absorbs with its most prominent peak at 3.06 eV, where its cross-section for each volume is 58 μm² per μm³ and ε is −2.0 + 5.1i for the polarisation that absorbs most. The sphere's plasmon needs ε₁ near −3.5 and a small ε₂.", "From 6.15 eV to 6.56 eV, ε₁ is negative for one polarisation and positive for another, and that is the widest of several such stretches. But to count as hyperbolic it has to be larger in size than ε₂ in both, and no such range is 0.05 eV wide. Within that stretch it comes nearest at 6.28 eV, where ε is −1.4 + 6.7i across c and 0.47 + 6.6i along c."]}, "run_times": {"this_property": ["r²SCAN single point with independent-particle optics (8 atoms, 507 k-points, 152 bands, k·p interpolation between the k-points): 1.9 min on 4 vCPUs (AMD EPYC)."]}}